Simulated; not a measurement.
{"formula": "TlAg2SrCl8", "space_group": "P2/m", "property": "relaxed structure and formation energy", "method": {"name": "r²SCAN+rVV10", "program": "dft", "known_error": "On compounds with a large volume per atom in our tests, it missed measured formation enthalpies by 0.06 eV per atom and volumes by 1.7% on average. Its competing phases and elements may have used any of our builds. Put on one zero, their energies agreed within 0.13 meV per atom in nine of ten, but about one magnetic run in fifty ended in another state."}, "notes": ["A learned potential took the relaxation's first steps, and DFT finished it. No distortion of lower symmetry was looked for, except any that an order of spins or orbitals brings, so the crystal may be unstable against one.", "The values with spin–orbit coupling rest on a further run, with no atom moved and the spins started along c. All the others leave it out.", "The hull is built from a list of measured and predicted phases of these elements, in the same method. Most of those were relaxed by a learned potential and then loosely by DFT, which in a few left the potential's cell as it was.", "In our tests the cohesive energies of 22 transition metals missed by 0.4 eV per atom on average, and a compound carries its elements' errors in proportion.", "Without spin–orbit coupling, which lowers free atoms of Tl, Pb, Bi and Po, the cohesive energy is too high.", "A label such as Cl1 counts that element's sites, in the structure's order.", "Our list of phases has no other structure of this formula, so none was compared.", "Its gap is called direct or indirect in the zone of the magnetic cell, which is twice as large as the crystal's primitive cell and folds its bands.", "r²SCAN+rVV10 can choose the wrong magnetic order, or give one to a crystal that really has none."], "caution": "Some of these results are doubtful; see the notes after them.", "values": {"formation_energy_eV_per_atom": -1.254, "energy_above_hull_meV_per_atom": 58, "cohesive_energy_eV_per_atom": 3.02, "band_gap_eV": 0.22, "gap_is_direct": false, "least_direct_gap_eV": 0.25, "density_g_per_cm3": 4.12, "volume_Å3_per_atom": 26.58, "magnetic_order": "antiferromagnetic", "kind_of_order_is_decided_in_this_method": true, "net_moment_μB_per_formula_unit": 0.0, "formation_energy_with_spin_orbit_eV_per_atom": -1.246, "band_gap_with_spin_orbit_eV": 0.23, "dimensions_of_bonding": 3, "is_polar": false, "nearest_neighbours_Å": {"Ag–Cl": 2.58, "Tl–Cl": 2.58, "Sr–Cl": 2.86}, "neighbours": {"Tl": "6 Cl (4 at 2.58 and 2 at 2.71 Å) [TlCl₆ octahedron]", "Ag": "6 Cl (2 at 2.58, 2 at 2.59 and 2 at 2.84 Å) [AgCl₆ octahedron, uneven bonds, angles 76 to 101°]", "Sr": "6 Cl at 2.86 Å [SrCl₆ octahedron, angles 81 to 99°]", "Cl1": "2 Ag at 2.59 Å and 1 Tl at 2.71 Å", "Cl2": "2 Ag at 2.58 Å (104° apart) and 1 Sr at 2.86 Å", "Cl3": "1 Tl at 2.58 Å, 1 Ag at 2.84 Å and 1 Sr at 2.86 Å"}, "shortest_distances_of_other_pairs_Å": {"Ag–Ag": 3.91, "Tl–Sr": 3.98}, "lowest_mixture_of_other_formulas": [{"formula": "TlCl3", "space_group": "C2/m", "share_of_atoms": 0.333, "formation_energy_eV_per_atom": -0.939, "structure_is_from": "the Materials Project"}, {"formula": "SrCl2", "space_group": "Pnma", "share_of_atoms": 0.25, "formation_energy_eV_per_atom": -2.932, "structure_is_by_analogy": true}, {"formula": "Ag3Cl5", "space_group": "C2/m", "share_of_atoms": 0.222, "formation_energy_eV_per_atom": -0.621, "structure_is_by_analogy": true}, {"formula": "Ag3Cl4", "space_group": "P-1", "share_of_atoms": 0.194, "formation_energy_eV_per_atom": -0.66, "structure_is_by_analogy": true}], "energy_above_that_mixture_meV_per_atom": 58}, "structure": {"cell": {"a": 6.165, "b": 7.96, "c": 6.512, "beta": 93.58}, "sites": [["Tl", "1a", 0, 0, 0], ["Ag", "2l", 0.5, 0.2455, 0.5], ["Sr", "1b", 0, 0.5, 0], ["Cl", "2m", 0.2638, 0, 0.3498], ["Cl", "2n", 0.2714, 0.5, 0.3718], ["Cl", "4o", 0.2421, 0.226, 0.8466]], "relaxed_in": "r²SCAN+rVV10", "before_relaxation": {"source": "a calculated one from the Alexandria database", "space_group": "P2/m", "cell": {"a": 6.482, "b": 8.042, "c": 6.783, "beta": 95.49}, "sites": [["Tl", "1a", 0, 0, 0], ["Ag", "2l", 0.5, 0.2475, 0.5], ["Sr", "1b", 0, 0.5, 0], ["Cl", "2m", 0.2909, 0, 0.3385], ["Cl", "2n", 0.2902, 0.5, 0.3543], ["Cl", "4o", 0.2172, 0.2259, 0.8399]]}}, "notes_on_the_results": {"notes": ["Through its 6 Cl, Tl shares edges with 2 Sr, and corners with 8 Ag. Through its 6 Cl, Ag shares edges with 2 Ag, and corners with 4 Tl and 4 Sr. Through its 6 Cl, Sr shares edges with 2 Tl, and corners with 8 Ag.", "The formation energy is relative to hcp Tl, fcc Ag, fcc Sr (ferromagnetic in r²SCAN+rVV10, unlike the real metal; the moments lower that metal by about 8 meV per Sr atom) and Cl₂ molecules.", "The SrCl₂ in the mixture lies 9 meV per atom below a measured form, which is in space group Fm-3m (COD 1541509).", "Spin–orbit coupling changes the gap by at most a third, and on average narrows the direct gaps by under a third of the least one, so the bands are taken not to be inverted by it.", "In r²SCAN+rVV10, a gap as narrow as this crystal's is often half the real one, or less."]}, "run_times": {"relaxation_and_ground_state": ["The learned potential PET-MAD, first guess at the structure, which DFT may not use (12 atoms): 16 s on 4 vCPUs (AMD EPYC).", "r²SCAN+rVV10 single point, 2 runs (12 atoms): 15 s (60 k-points, light settings) and 23 s (36 k-points, spin-polarised) on 4 vCPUs (Intel Xeon).", "r²SCAN+rVV10 single point, 26 runs (spin-polarised): from 10 s (12 atoms, 72 k-points, light settings) to 63 s (24 atoms, 144 k-points) on 16 vCPUs (Intel Xeon), summing to 10 min.", "r²SCAN+rVV10 relaxation, 3 runs (12 atoms, spin-polarised): from 22 s (60 k-points, 6 steps) to 28 s (120 k-points, 5 steps) on 16 vCPUs (Intel Xeon), summing to 74 s.", "r²SCAN+rVV10 single point with band energies, 3 runs (24 atoms, spin-polarised): from 30 s (24 k-points, bands at 14 k-points) to 1.9 min (144 k-points, bands at 80 k-points) on 16 vCPUs (Intel Xeon), summing to 3.6 min.", "r²SCAN+rVV10+SOC single point with band energies, 2 runs (24 atoms, 24 k-points): 79 s (bands at 14 k-points) and 98 s (with a search for the band edges over many further k-points) on 16 vCPUs (Intel Xeon).", "Together these used 4.8 vCPU-hours."]}}